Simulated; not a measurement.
{"formula": "MnV(PO4)2(OH)2", "space_group": "P-1", "property": "effective masses", "method": {"name": "r²SCAN+U without spin–orbit coupling or phonons, as the bare bands' conductivity masses, averaged over each edge's carriers at 300 K", "program": "The DFT code and BoltzTraP2 26.3.1"}, "notes": ["A carrier's mass is the harmonic mean over directions.", "The distance to the next band is the least at one k-point, among the states within 0.1 eV of the edge.", "A density-of-states mass is that of one band with both spins which would hold as many carriers.", "The moments are held in their order, which a real crystal may have lost at 300 K. Another order, even of nearly the same energy, can halve or double a heavy mass.", "These masses can depend strongly on the U, and with the same U two codes differed by a quarter in one of our tests. Real carriers in such a crystal may hop as small polarons, which are left out.", "Coordinates of k are in the reciprocal axes of the conventional cell.", "The remaining notes are on the crystal's structure and ground state.", "In our tests on oxides, the gap in r²SCAN with a U missed measured ones by 0.5 eV on average, and was about as often too wide as too narrow.", "r²SCAN+U can choose the wrong magnetic order, or give one to a crystal that really has none."], "caution": "Some of these results are doubtful; see the notes after them.", "values": {"electron_mass_mₑ": 1.7, "electron_masses_by_direction_mₑ": {"at 18° from the normal to the ac plane": 0.98, "at 5° from a": 1.7, "at 14° from [01−1]": 5.2}, "electron_density_of_states_mass_mₑ": 1.7, "effective_density_of_conduction_states_at_300_K_per_cm3": 5.3e+19, "conduction_bottom_at": "zone-boundary point k = (0.5, −0.5, 0)", "distance_to_the_next_conduction_band_of_its_spin_eV": 0.05, "distance_to_the_conduction_bottom_of_the_other_spin_eV": 0.89, "hole_mass_mₑ": 3.8, "hole_masses_by_direction_mₑ": {"at 11° from c": 1.8, "at 27° from the normal to the bc plane": 5.1, "at 9° from the normal to the ac plane": 24}, "hole_density_of_states_mass_mₑ": 3.3, "effective_density_of_valence_states_at_300_K_per_cm3": 1.5e+20, "valence_top_at": "zone-boundary point k = (−0.5, 0.5, 0.5)", "distance_to_the_next_valence_band_of_its_spin_eV": 0.65, "distance_to_the_valence_top_of_the_other_spin_eV": 0.75}, "structure": {"cell": {"a": 5.112, "b": 5.168, "c": 7.116, "alpha": 106.02, "beta": 107.83, "gamma": 100.69}, "sites": [["Mn", "1a", 0, 0, 0], ["V", "1b", 0, 0, 0.5], ["H", "2i", 0.3291, 0.9599, 0.3066], ["P", "2i", 0.3259, 0.6724, 0.7696], ["O", "2i", 0.1082, 0.6863, 0.8766], ["O", "2i", 0.1231, 0.9435, 0.2635], ["O", "2i", 0.2538, 0.3642, 0.6259], ["O", "2i", 0.3093, 0.8602, 0.6334], ["O", "2i", 0.3671, 0.2386, 0.0673]], "relaxed_in": "r²SCAN+U (U = 1.7 eV on Mn and 1 eV on V)", "starting_structure": "a calculated one from the Materials Project"}, "ground_state": {"method": "r²SCAN+U", "program": "dft", "energy_above_hull_meV_per_atom": 46, "magnetic_order": "ferromagnetic"}, "notes_on_the_results": {"notes": ["The gap of these bands, 1.24 eV, is well under HSE06's, 2.75, but HSE06 can overstate the gaps of such compounds, so either may be the nearer."], "on_the_method": {"known_error": "We have no test on magnets or on bands as narrow as its holes', whose masses depend strongly on the functional and the U, and whose real carriers often hop as small polarons."}}, "run_times": {"this_property": ["r²SCAN+U single point with band energies, 5 runs (16 atoms, 288 k-points, spin-polarised): from 31 s (bands at 196 k-points) to 64 s (bands at 264 k-points) on 16 vCPUs (Intel Xeon), summing to 3.5 min.", "BoltzTraP2, band interpolation and Boltzmann transport (16 atoms, 4 bands, 728 irreducible k-points): 15 s on 4 vCPUs (AMD EPYC).", "Together these used 57 vCPU-minutes."]}}